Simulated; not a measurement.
{"defect": "a vacancy of Ge", "place": "4.3 Å into the Ge from interface 2, Ge(001) under GeO₂", "stack": "GeO₂ on Ge(001)", "series": ["the Ge vacancy in a stack of GeO₂ on Ge(001), by its depth at interface 2, Ge(001) under GeO₂"], "model": "The clean cell has 193 atoms and is 11.4 × 11.4 Å in the plane. It repeats 18 Å of Ge and 11 Å of amorphous GeO₂, with no vacuum. In the plane the Ge has r²SCAN's lattice constant (a = 5.677 Å). The film is one small, fully bonded network of about 3.6 g/cm³, which stands in for the glass. The channel's atoms with one, two and three bonds to O number 4, 4 and 0 at interface 1, and 1, 4 and 3 at interface 2. The cell is one of 48 networks that were annealed by switching bonds under a model of springs, with six H atoms on chosen sorts of site. The learned potential PET-MAD relaxed the lowest, and r²SCAN chose among eight for a low energy, a clean gap, a small field in the channel and a usual density. The cell was aged until 47 anneals and pushes with PET-MAD proposed nothing that r²SCAN put 0.01 eV lower. r²SCAN then relaxed its atoms and its period. A real interface has many local structures, and this is only one.", "method": "Plane-wave PAW DFT in our DFT code, with waves that fade out about a cutoff of 510 eV and end at 561, the one k-point (¼, ¼, ¼) and 0.01 eV of Gaussian smearing. The meta-GGA r²SCAN and the screened hybrid HSE06 each relaxed all the atoms, at a fixed lattice. The learned potential PET-MAD, which knows no charge, relaxed 64 starts near this site and proposed 16 forms. Rough neutral single points, and then the relaxed states' orbitals, suggested which charges could be stable with the Fermi level between about -0.2 and 1.1 eV on HSE06's scale below. No charge past ±4 was tried, nor past ±2 in a cell that differs from the clean one only by an O atom or an added H. r²SCAN relaxed the likeliest forms, and some that were built by rule, with the charge +2, +1, 0, −1, −2, −3 or −4. In each charge that it held, it also relaxed any new form among the lowest two that another learned potential found from those forms and 32 or more distortions. That search had two rounds, whose starts and forms are counted together, repeats included. The second had more and other distortions, and handed up to twice as many forms to r²SCAN. In the end, in the model of the images, one Gaussian and its dipole were replaced, unless that gave a lower energy, by three Gaussian charges of either sign, at the defect's centre and 4 Å above and below it, which add up to its own and are fitted to the far atoms' potential. The forms were then ranked again. HSE06 relaxed the lowest of them and further starts, with the charge 0, −1, −2, −3 or −4. Each charge's lowest state was then solved again, in every functional, with a free spin and a search for lower electronic states. A charge counts only if it stays at the defect. Its periodic images are removed by this study's own solution of Komsa and Pasquarello's model, with a Gaussian charge and a fitted dipole between layers of calculated permittivity, lined up at the far atoms. As a check, HSE06 relaxed each state again in a cell of twice the area, without that search. A layer's band edges are calculated apart, in the same functional on a k-mesh, and lined up by the potential at its inner atoms. They are the bulk material's, and lack a thin layer's confinement, though a monolayer's are those of the lone sheet. A crystal's have r²SCAN's shift from spin–orbit coupling, which nothing else has, and a glass's lie in the tails of its bands. No energy has vibrations or temperature.", "known_errors": "Against 10 measured levels of dangling bonds at Si and SiC under SiO₂, HSE06 was 0.58 eV off on average (28% of the gap). That failed our check, as it did no better between like cases than predicting no change. On Si its +1/0 levels were on average 0.31 eV too low (28%), and its 0/−1 levels 0.13 eV too high (12%). On SiC those of a C adatom over a second-layer C, which may not be the measured centre, were 2.01 eV too high (62%). Against 46 measured levels of main-group defects in bulk crystals, placed in the middle of such stacks' channels, HSE06 gave a value for 43, and was 0.13 eV off on average (7% of the gap). That missed our marks, but beat predicting no change between like cases. Against 24 measured levels of transition metals placed likewise, HSE06 was 0.18 eV off on average (13% of the gap). That passed our check. Against 9 measured levels in insulators, which are less surely assigned, HSE06 gave a value for 7, and was 0.54 eV off on average (8% of the insulator's calculated gap), mostly too low. That missed our marks, but beat predicting no change between like cases. Against 36 measured valence offsets at insulators, HSE06 was 0.73 eV off on average (36% of their size), mostly too low. That missed our marks, but beat predicting no change between like cases. HSE06's isotropic hyperfine couplings were a median of 22% from 9 measured ones. That missed our marks, but beat predicting no change between like cases. This stack's HSE06 barrier for holes from Ge into amorphous GeO₂, as a mean over its interfaces, is 0.64 eV (16%) under the median of 3 laboratories' measurements, which span 0.9 eV. A 4×4 k-mesh moved r²SCAN's formation energies of seven defects by up to 0.03 eV (about 1%) in a stack on Si that is 12 Å wide, and a Si vacancy's by 0.18 eV (about 5%) in one of 11 Å. The search for forms had one round unless the method says two, and it can miss a lower one, above all in a glass. After one round, a harder search put some charge over 0.1 eV lower in r²SCAN in 18 of 70 random defects, by 0.55 eV on average (19% of those formation energies) and up to 1.3. After two, a third round did so in 8 of 50 others, by 0.47 eV on average (23% of those formation energies) and up to 1.0. A state with fewer than two unpaired electrons had our DFT code's light search for lower electronic states, and its standard one lowered none of 180 such states. In 139 defects, VASP's r²SCAN levels on the same structures differed by 0.02 eV on average (0.8% of the first layer's HSE06 gap).", "notes": ["A cell of twice the area moves HSE06's energy of charge 0 by +0.20 eV and −1 by +0.19 eV, so the values aren't converged to better than that.", "At a level outside the gap of Ge, one of the two charges would in time give its carrier to those bands. It stays at the defect here, since this thin cell's gap is wider or its own atoms hold it."], "conventions": "Edges, levels and orbitals count from each functional's own valence edge of Ge, where that layer comes nearest to the defect. A formation energy has the Fermi level there, and exchanges atoms with Ge. A solid element has its r²SCAN structure, a dense k-mesh, and no spin unless it's Cr, Mn, Fe, Co or Ni. Atoms keep their numbers in the clean stack. The near atoms' places count from the defect's centre, with z across the layers. Each is at its periodic image nearest that, so a bond may cross the cell's edge. An IAO charge is an atom's charge in our DFT code's intrinsic atomic orbitals. A distortion includes any shift of whole layers against each other, which so small a cell can exaggerate.", "the_site_in_the_clean_stack_in_HSE06": {"atoms": [{"atom": "Ge21", "bonds_angstrom": ["Ge 2.430", "Ge 2.434", "Ge 2.436", "Ge 2.437"], "bond_angles_degrees": [105.9, 107.9, 109.4, 110.0, 110.5, 113.1], "iao_charge": -0.01}], "distances_between_its_neighbours_angstrom": [3.88, 3.94, 3.97, 3.99, 4.0, 4.07]}, "band_edges_eV": {"HSE06": {"Ge": {"valence": 0.0, "conduction": 0.67}, "amorphous GeO₂": {"valence": -3.18, "conduction": 2.0}}, "HISS": {"Ge": {"valence": 0.0, "conduction": 0.93}, "amorphous GeO₂": {"valence": -3.68, "conduction": 2.6}}, "TASK": {"Ge": {"valence": 0.0, "conduction": 0.73}, "amorphous GeO₂": {"valence": -2.79, "conduction": 2.44}}, "r²SCAN": {"Ge": {"valence": 0.0, "conduction": 0.26}, "amorphous GeO₂": {"valence": -2.49, "conduction": 1.45}}, "G₀W₀ from HSE06, in the bulk crystal, on HSE06's scale, with no like correction to the defect's levels": {"known_error": "G₀W₀'s edges aren't shown to be better than the hybrids'.", "Ge": {"valence": -0.51, "conduction": 0.27}}}, "lowest held charges as the Fermi level rises through the gap of Ge": {"HSE06": ["0", "−1", "−2"], "HISS": ["0", "−1", "−2"], "TASK": ["0", "−1", "−2"], "r²SCAN": ["0", "−1"]}, "charge_transition_levels": [{"charges": "0/−1", "eV": {"HSE06": 0.12, "HISS": 0.22, "TASK": 0.04, "r²SCAN": 0.0}, "against Ge": {"in the gap": ["HSE06", "HISS", "TASK", "r²SCAN"]}, "in_HSE06": {"both_charges_can_be_the_lowest": true, "from the edges of Ge, eV": {"over_valence": 0.12, "under_conduction": 0.54}, "from the edges of amorphous GeO₂, eV": {"over_valence": 3.31, "under_conduction": 1.88}, "at the fixed atoms of charge 0": {"vertical_level_eV": 0.26, "relaxation_energy_eV": 0.14}, "at the fixed atoms of charge −1": {"vertical_level_eV": 0.04, "relaxation_energy_eV": 0.08}, "eV in a cell of twice the area": 0.11}}, {"charges": "−1/−2", "eV": {"HSE06": 0.46, "HISS": 0.72, "TASK": 0.46, "r²SCAN": 0.28}, "against Ge": {"in the gap": ["HSE06", "HISS", "TASK"], "over the conduction edge": ["r²SCAN"]}, "in_HSE06": {"both_charges_can_be_the_lowest": true, "mass_weighted_distortion_angstrom_root_u": 3.6, "from the edges of Ge, eV": {"over_valence": 0.46, "under_conduction": 0.21}, "from the edges of amorphous GeO₂, eV": {"over_valence": 3.64, "under_conduction": 1.55}, "at the fixed atoms of charge −1": {"vertical_level_eV": 0.64, "relaxation_energy_eV": 0.18}, "at the fixed atoms of charge −2": {"vertical_level_eV": 0.31, "relaxation_energy_eV": 0.15}, "eV in a cell of twice the area": 0.35}}, {"charges": "−2/−3", "eV": {"HSE06": 0.79, "HISS": 1.07, "TASK": 0.79, "r²SCAN": 0.59}, "against Ge": {"over the conduction edge": ["HSE06", "HISS", "TASK", "r²SCAN"]}, "in_HSE06": {"both_charges_can_be_the_lowest": true, "note": "The two charges differ in their bonds, so the distortion and any relaxation energy include that rebonding, which may have a barrier.", "from the edges of Ge, eV": {"over_valence": 0.79, "under_conduction": -0.13}, "from the edges of amorphous GeO₂, eV": {"over_valence": 3.98, "under_conduction": 1.21}, "at the fixed atoms of charge −2": {"vertical_level_eV": 0.99, "relaxation_energy_eV": 0.2}, "at the fixed atoms of charge −3": {"vertical_level_eV": 0.69, "relaxation_energy_eV": 0.1}, "eV in a cell of twice the area": 0.76}}, {"charges": "−3/−4", "eV": {"HSE06": 1.04, "HISS": 1.32, "TASK": 1.06, "r²SCAN": 0.83}, "against Ge": {"over the conduction edge": ["HSE06", "HISS", "TASK", "r²SCAN"]}, "in_HSE06": {"both_charges_can_be_the_lowest": true, "from the edges of Ge, eV": {"over_valence": 1.04, "under_conduction": -0.37}, "from the edges of amorphous GeO₂, eV": {"over_valence": 4.22, "under_conduction": 0.96}, "at the fixed atoms of charge −3": {"vertical_level_eV": 1.16, "relaxation_energy_eV": 0.13}, "at the fixed atoms of charge −4": {"vertical_level_eV": 0.97, "relaxation_energy_eV": 0.07}, "eV in a cell of twice the area": 0.85}}], "U = E(q+1) + E(q−1) − 2E(q), in eV, by q": {"−1": {"HSE06": 0.33, "HISS": 0.5, "TASK": 0.42, "r²SCAN": 0.28}, "−2": {"HSE06": 0.34, "HISS": 0.35, "TASK": 0.33, "r²SCAN": 0.3}, "−3": {"HSE06": 0.25, "HISS": 0.25, "TASK": 0.26, "r²SCAN": 0.25}}, "charge_states": [{"charge": "0", "formation_energy_eV": {"HSE06": 2.78, "HISS": 3.5, "r²SCAN": 2.55}, "in_HSE06": {"net_spin_moment_mu_B": 0, "atoms": [{"atom": "Ge16", "bonds_angstrom": {"Ge24": 2.459, "Ge6": 2.48, "Ge7": 2.563}, "bond_angles_degrees": [90.0, 92.9, 93.8], "iao_charge": -0.14, "iao_charge_in_the_clean_stack": -0.06}, {"atom": "Ge13", "bonds_angstrom": {"Ge18": 2.487, "Ge2": 2.506, "Ge5": 2.593}, "bond_angles_degrees": [93.9, 94.8, 95.2], "iao_charge": -0.27, "iao_charge_in_the_clean_stack": -0.15}, {"atom": "Ge31", "bonds_angstrom": {"Ge20": 2.446, "Ge34": 2.449, "Ge39": 2.531}, "bond_angles_degrees": [103.5, 107.5, 107.6], "iao_charge": 0.07, "iao_charge_in_the_clean_stack": 0.0}, {"atom": "Ge30", "bonds_angstrom": {"Ge38": 2.485, "Ge22": 2.524, "Ge37": 2.594}, "bond_angles_degrees": [99.6, 102.3, 111.1], "iao_charge": 0.06, "iao_charge_in_the_clean_stack": 0.01}], "distances_across_the_defect_angstrom": {"Ge16–Ge30": 2.85, "Ge13–Ge31": 3.19, "Ge13–Ge30": 3.39, "Ge16–Ge13": 3.41, "Ge16–Ge31": 3.44, "Ge31–Ge30": 3.78}, "largest_move_of_a_host_atom_angstrom": {"within 5 Å": 0.63, "beyond": 0.42}, "localised_orbitals": [{"eV": 0.27, "spin": "both", "filling": 0.0, "share_on_the_near_atoms": 0.57, "largest_shares": {"Ge31": 0.21, "Ge13": 0.08, "Ge5": 0.05, "Ge39": 0.04}}, {"eV": 0.51, "spin": "both", "filling": 0.0, "share_on_the_near_atoms": 0.56, "largest_shares": {"Ge30": 0.18, "Ge16": 0.09, "Ge7": 0.07, "Ge37": 0.05}}], "included_correction_for_periodic_images_eV": 0.0, "near_atoms_angstrom": {"Ge16": [1.36, 1.05, -0.82], "Ge13": [-1.26, -1.12, -1.07], "Ge30": [1.46, -1.18, 0.96], "Ge31": [-1.48, 1.19, 1.12], "Ge7": [0.18, 2.73, -2.35], "Ge37": [0.05, -2.68, 2.54], "Ge39": [-0.02, 2.73, 2.51], "Ge6": [2.85, 0.24, -2.63], "Ge5": [-0.13, -2.65, -2.84], "Ge38": [2.86, 0.0, 2.65], "Ge34": [-2.88, -0.09, 2.67], "Ge2": [-2.91, -0.16, -2.7], "Ge18": [-2.78, -2.88, -0.2], "Ge20": [-2.94, 2.73, -0.09], "Ge22": [2.82, -2.87, -0.32], "Ge24": [2.93, 2.81, -0.1], "Ge48": [1.4, 1.42, 4.02]}}, "change of HSE06's formation energy in a cell of twice the area, eV": 0.2}, {"charge": "−1", "formation_energy_eV": {"HSE06": 2.9, "HISS": 3.72, "r²SCAN": 2.56}, "in_HSE06": {"net_spin_moment_mu_B": 1, "atoms": [{"atom": "Ge16", "bonds_angstrom": {"Ge6": 2.479, "Ge24": 2.482, "Ge7": 2.563, "Ge30": 2.782}, "bond_angles_degrees": [89.1, 93.6, 94.0, 100.9, 110.2, 154.7], "iao_charge": -0.12, "iao_charge_in_the_clean_stack": -0.06}, {"atom": "Ge13", "bonds_angstrom": {"Ge2": 2.504, "Ge18": 2.504, "Ge5": 2.521}, "bond_angles_degrees": [92.2, 94.1, 95.1], "iao_charge": -0.32, "iao_charge_in_the_clean_stack": -0.15}, {"atom": "Ge31", "bonds_angstrom": {"Ge20": 2.445, "Ge34": 2.445, "Ge39": 2.48}, "bond_angles_degrees": [104.1, 104.7, 109.6], "iao_charge": -0.04, "iao_charge_in_the_clean_stack": 0.0}, {"atom": "Ge30", "bonds_angstrom": {"Ge38": 2.498, "Ge22": 2.529, "Ge37": 2.605, "Ge16": 2.782}, "bond_angles_degrees": [95.4, 98.5, 101.8, 103.1, 111.0, 144.8], "iao_charge": 0.08, "iao_charge_in_the_clean_stack": 0.01}], "distances_across_the_defect_angstrom": {"Ge16–Ge30": 2.78, "Ge16–Ge13": 3.31, "Ge13–Ge30": 3.31, "Ge13–Ge31": 3.43, "Ge16–Ge31": 3.44, "Ge31–Ge30": 3.74}, "new_bonds_angstrom": {"Ge16–Ge30": 2.78}, "largest_move_of_a_host_atom_angstrom": {"within 5 Å": 0.65, "beyond": 0.45}, "hirshfeld_spins": {"Ge31": 0.34}, "hyperfine_couplings_MHz": [{"atom": "Ge31", "isotope": "Ge-73", "isotropic": -172.5, "principal_values": [-207.5, -155.2, -154.7]}, {"atom": "Ge13", "isotope": "Ge-73", "isotropic": -66.7, "principal_values": [-69.6, -66.2, -64.4]}, {"atom": "Ge16", "isotope": "Ge-73", "isotropic": -37.5, "principal_values": [-39.2, -37.1, -36.1]}, {"atom": "Ge47", "isotope": "Ge-73", "isotropic": -10.3, "principal_values": [-15.0, -8.1, -7.8]}], "localised_orbitals": [{"eV": -0.4, "spin": "down", "filling": 1.0, "share_on_the_near_atoms": 0.44, "largest_shares": {"Ge13": 0.13, "Ge16": 0.05, "Ge24": 0.04, "Ge2": 0.03}}, {"eV": 0.03, "spin": "up", "filling": 1.0, "share_on_the_near_atoms": 0.48, "largest_shares": {"Ge31": 0.17, "Ge13": 0.05, "Ge5": 0.04, "Ge16": 0.03}}, {"eV": 0.65, "spin": "down", "filling": 0.0, "share_on_the_near_atoms": 0.57, "largest_shares": {"Ge31": 0.21, "Ge16": 0.05, "Ge13": 0.05, "Ge34": 0.04}}, {"eV": 0.76, "spin": "up", "filling": 0.0, "share_on_the_near_atoms": 0.55, "largest_shares": {"Ge30": 0.17, "Ge16": 0.09, "Ge7": 0.07, "Ge37": 0.06}}, {"eV": 0.81, "spin": "down", "filling": 0.0, "share_on_the_near_atoms": 0.56, "largest_shares": {"Ge30": 0.15, "Ge16": 0.07, "Ge31": 0.06, "Ge7": 0.06}}], "included_correction_for_periodic_images_eV": 0.05, "near_atoms_angstrom": {"Ge16": [1.35, 1.0, -0.83], "Ge13": [-1.13, -1.17, -1.16], "Ge30": [1.44, -1.15, 0.93], "Ge31": [-1.39, 1.28, 1.23], "Ge7": [0.18, 2.71, -2.34], "Ge37": [0.04, -2.65, 2.53], "Ge39": [-0.02, 2.83, 2.6], "Ge6": [2.84, 0.2, -2.64], "Ge38": [2.84, 0.01, 2.65], "Ge34": [-2.86, -0.02, 2.69], "Ge2": [-2.86, -0.22, -2.69], "Ge18": [-2.73, -2.86, -0.23], "Ge5": [-0.16, -2.71, -2.91], "Ge20": [-2.91, 2.73, -0.01], "Ge22": [2.8, -2.87, -0.33], "Ge24": [2.91, 2.78, -0.1], "Ge48": [1.41, 1.45, 4.04]}}, "change of HSE06's formation energy in a cell of twice the area, eV": 0.19, "higher_forms_without_the_electronic_search": {"r²SCAN": [{"eV_higher": 0.65, "net_spin_moment_mu_B": 1, "new_bonds_angstrom": {"Ge6–Ge7": 2.45, "Ge7–Ge24": 2.4, "Ge13–Ge16": 2.73, "Ge15–Ge16": 2.58, "Ge16–Ge111": 2.47}, "broken_bonds_angstrom": {"Ge6–Ge16": 3.96, "Ge7–Ge15": 3.88, "Ge7–Ge111": 3.65, "Ge16–Ge24": 4.2}}]}}, {"charge": "−2", "formation_energy_eV": {"HSE06": 3.36, "HISS": 4.44, "r²SCAN": 2.84}, "in_HSE06": {"net_spin_moment_mu_B": 0, "atoms": [{"atom": "Ge16", "bonds_angstrom": {"Ge6": 2.469, "Ge24": 2.497, "Ge7": 2.554, "Ge30": 2.749}, "bond_angles_degrees": [88.3, 94.8, 95.5, 103.1, 109.0, 153.1], "iao_charge": -0.11, "iao_charge_in_the_clean_stack": -0.06}, {"atom": "Ge13", "bonds_angstrom": {"Ge5": 2.504, "Ge2": 2.506, "Ge18": 2.529}, "bond_angles_degrees": [90.6, 94.7, 95.5], "iao_charge": -0.31, "iao_charge_in_the_clean_stack": -0.15}, {"atom": "Ge31", "bonds_angstrom": {"Ge34": 2.452, "Ge20": 2.484, "Ge39": 2.494}, "bond_angles_degrees": [96.8, 97.6, 104.0], "iao_charge": -0.17, "iao_charge_in_the_clean_stack": 0.0}, {"atom": "Ge30", "bonds_angstrom": {"Ge38": 2.505, "Ge22": 2.539, "Ge37": 2.617, "Ge16": 2.749}, "bond_angles_degrees": [96.9, 97.4, 101.0, 101.6, 110.5, 146.9], "iao_charge": 0.1, "iao_charge_in_the_clean_stack": 0.01}], "distances_across_the_defect_angstrom": {"Ge16–Ge30": 2.75, "Ge16–Ge13": 3.24, "Ge13–Ge30": 3.25, "Ge13–Ge31": 3.32, "Ge16–Ge31": 3.35, "Ge31–Ge30": 3.49}, "new_bonds_angstrom": {"Ge16–Ge30": 2.75}, "largest_move_of_a_host_atom_angstrom": {"within 5 Å": 0.63, "beyond": 0.45}, "localised_orbitals": [{"eV": -0.21, "spin": "both", "filling": 1.0, "share_on_the_near_atoms": 0.45, "largest_shares": {"Ge13": 0.1, "Ge16": 0.05, "Ge24": 0.04, "Ge2": 0.04}}, {"eV": 0.32, "spin": "both", "filling": 1.0, "share_on_the_near_atoms": 0.54, "largest_shares": {"Ge31": 0.18, "Ge13": 0.06, "Ge34": 0.04, "Ge39": 0.04}}, {"eV": 1.0, "spin": "both", "filling": 0.0, "share_on_the_near_atoms": 0.53, "largest_shares": {"Ge30": 0.16, "Ge16": 0.08, "Ge7": 0.06, "Ge37": 0.06}}], "included_correction_for_periodic_images_eV": 0.18, "near_atoms_angstrom": {"Ge16": [1.37, 0.96, -0.9], "Ge13": [-1.05, -1.17, -1.21], "Ge30": [1.41, -1.11, 0.91], "Ge31": [-1.26, 1.14, 1.18], "Ge7": [0.18, 2.71, -2.34], "Ge37": [0.03, -2.62, 2.54], "Ge39": [-0.1, 2.83, 2.6], "Ge38": [2.81, 0.03, 2.65], "Ge18": [-2.69, -2.82, -0.22], "Ge2": [-2.85, -0.23, -2.68], "Ge20": [-2.87, 2.68, 0.08], "Ge34": [-2.86, 0.07, 2.7], "Ge6": [2.89, 0.18, -2.68], "Ge22": [2.78, -2.85, -0.33], "Ge24": [2.89, 2.77, -0.1], "Ge5": [-0.15, -2.73, -2.95], "Ge48": [1.38, 1.49, 4.03]}}, "change of HSE06's formation energy in a cell of twice the area, eV": 0.09, "higher_forms_without_the_electronic_search": {"HSE06": [{"eV_higher": 0.1, "net_spin_moment_mu_B": 2}], "r²SCAN": [{"eV_higher": 0.07, "net_spin_moment_mu_B": 2}]}}, {"charge": "−3", "formation_energy_eV": {"HSE06": 4.15, "HISS": 5.52, "r²SCAN": 3.43}, "in_HSE06": {"net_spin_moment_mu_B": 1, "atoms": [{"atom": "Ge16", "bonds_angstrom": {"Ge6": 2.491, "Ge24": 2.493, "Ge7": 2.509}, "bond_angles_degrees": [88.1, 90.8, 93.6], "iao_charge": -0.18, "iao_charge_in_the_clean_stack": -0.06}, {"atom": "Ge13", "bonds_angstrom": {"Ge5": 2.518, "Ge2": 2.52, "Ge18": 2.558}, "bond_angles_degrees": [89.9, 93.7, 94.3], "iao_charge": -0.27, "iao_charge_in_the_clean_stack": -0.15}, {"atom": "Ge31", "bonds_angstrom": {"Ge34": 2.472, "Ge20": 2.497, "Ge39": 2.5}, "bond_angles_degrees": [97.2, 97.5, 103.1], "iao_charge": -0.12, "iao_charge_in_the_clean_stack": 0.0}, {"atom": "Ge30", "bonds_angstrom": {"Ge38": 2.515, "Ge37": 2.526, "Ge22": 2.542}, "bond_angles_degrees": [99.2, 103.1, 105.6], "iao_charge": -0.01, "iao_charge_in_the_clean_stack": 0.01}], "distances_across_the_defect_angstrom": {"Ge16–Ge30": 3.05, "Ge16–Ge13": 3.12, "Ge13–Ge30": 3.19, "Ge16–Ge31": 3.21, "Ge13–Ge31": 3.22, "Ge31–Ge30": 3.42}, "largest_move_of_a_host_atom_angstrom": {"within 5 Å": 0.56, "beyond": 0.14}, "hirshfeld_spins": {"Ge30": 0.23, "Ge31": 0.07, "Ge22": 0.07, "Ge7": 0.05}, "hyperfine_couplings_MHz": [{"atom": "Ge30", "isotope": "Ge-73", "isotropic": -209.8, "principal_values": [-231.9, -199.4, -198.2]}, {"atom": "Ge31", "isotope": "Ge-73", "isotropic": -47.0, "principal_values": [-53.0, -44.3, -43.7]}, {"atom": "Ge7", "isotope": "Ge-73", "isotropic": -32.4, "principal_values": [-38.5, -29.4, -29.1]}, {"atom": "Ge16", "isotope": "Ge-73", "isotropic": -27.1, "principal_values": [-28.4, -27.4, -25.6]}], "localised_orbitals": [{"eV": 0.22, "spin": "down", "filling": 1.0, "share_on_the_near_atoms": 0.45, "largest_shares": {"Ge13": 0.1, "Ge16": 0.06, "Ge2": 0.05, "Ge12": 0.04}}, {"eV": 0.47, "spin": "up", "filling": 1.0, "share_on_the_near_atoms": 0.58, "largest_shares": {"Ge31": 0.12, "Ge13": 0.07, "Ge16": 0.07, "Ge30": 0.06}}, {"eV": 0.58, "spin": "down", "filling": 1.0, "share_on_the_near_atoms": 0.56, "largest_shares": {"Ge31": 0.15, "Ge13": 0.06, "Ge16": 0.06, "Ge34": 0.04}}, {"eV": 0.72, "spin": "up", "filling": 1.0, "share_on_the_near_atoms": 0.5, "largest_shares": {"Ge30": 0.12, "Ge31": 0.08, "Ge22": 0.05, "Ge20": 0.04}}, {"eV": 1.18, "spin": "down", "filling": 0.0, "share_on_the_near_atoms": 0.54, "largest_shares": {"Ge30": 0.18, "Ge22": 0.06, "Ge31": 0.06, "Ge7": 0.04}}], "included_correction_for_periodic_images_eV": 0.38, "near_atoms_angstrom": {"Ge16": [1.2, 1.07, -0.96], "Ge13": [-1.04, -1.09, -1.19], "Ge31": [-1.22, 1.11, 1.15], "Ge30": [1.26, -1.25, 1.02], "Ge7": [0.27, 2.84, -2.48], "Ge37": [0.05, -2.75, 2.64], "Ge38": [2.77, -0.05, 2.63], "Ge39": [-0.09, 2.8, 2.6], "Ge18": [-2.67, -2.8, -0.22], "Ge20": [-2.82, 2.67, 0.04], "Ge6": [2.84, 0.26, -2.65], "Ge34": [-2.83, 0.04, 2.68], "Ge2": [-2.86, -0.2, -2.69], "Ge24": [2.83, 2.76, -0.13], "Ge5": [-0.14, -2.69, -2.92], "Ge22": [2.76, -2.86, -0.25], "Ge48": [1.38, 1.44, 4.03]}}, "change of HSE06's formation energy in a cell of twice the area, eV": 0.05}, {"charge": "−4", "formation_energy_eV": {"HSE06": 5.19, "HISS": 6.84, "r²SCAN": 4.26}, "in_HSE06": {"net_spin_moment_mu_B": 0, "atoms": [{"atom": "Ge16", "bonds_angstrom": {"Ge24": 2.496, "Ge7": 2.498, "Ge6": 2.499}, "bond_angles_degrees": [88.7, 90.1, 94.1], "iao_charge": -0.16, "iao_charge_in_the_clean_stack": -0.06}, {"atom": "Ge13", "bonds_angstrom": {"Ge2": 2.513, "Ge5": 2.523, "Ge18": 2.564}, "bond_angles_degrees": [90.6, 93.1, 95.1], "iao_charge": -0.25, "iao_charge_in_the_clean_stack": -0.15}, {"atom": "Ge31", "bonds_angstrom": {"Ge20": 2.475, "Ge34": 2.493, "Ge39": 2.516}, "bond_angles_degrees": [97.2, 97.2, 100.4], "iao_charge": -0.12, "iao_charge_in_the_clean_stack": 0.0}, {"atom": "Ge30", "bonds_angstrom": {"Ge22": 2.53, "Ge37": 2.537, "Ge38": 2.539}, "bond_angles_degrees": [95.0, 99.8, 101.5], "iao_charge": -0.1, "iao_charge_in_the_clean_stack": 0.01}], "distances_across_the_defect_angstrom": {"Ge16–Ge30": 3.0, "Ge16–Ge13": 3.1, "Ge13–Ge30": 3.11, "Ge16–Ge31": 3.11, "Ge13–Ge31": 3.14, "Ge31–Ge30": 3.37}, "largest_move_of_a_host_atom_angstrom": {"within 5 Å": 0.57, "beyond": 0.18}, "localised_orbitals": [{"eV": 0.39, "spin": "both", "filling": 1.0, "share_on_the_near_atoms": 0.49, "largest_shares": {"Ge13": 0.1, "Ge16": 0.08, "Ge2": 0.04, "Ge24": 0.04}}, {"eV": 0.78, "spin": "both", "filling": 1.0, "share_on_the_near_atoms": 0.56, "largest_shares": {"Ge31": 0.12, "Ge13": 0.07, "Ge16": 0.06, "Ge30": 0.05}}, {"eV": 1.01, "spin": "both", "filling": 1.0, "share_on_the_near_atoms": 0.52, "largest_shares": {"Ge30": 0.14, "Ge31": 0.07, "Ge22": 0.06, "Ge20": 0.04}}], "included_correction_for_periodic_images_eV": 0.64, "near_atoms_angstrom": {"Ge16": [1.14, 1.11, -0.96], "Ge13": [-1.06, -1.06, -1.2], "Ge30": [1.19, -1.22, 0.93], "Ge31": [-1.23, 1.13, 1.05], "Ge38": [2.74, -0.11, 2.61], "Ge39": [-0.1, 2.78, 2.58], "Ge37": [0.1, -2.76, 2.63], "Ge7": [0.27, 2.87, -2.5], "Ge6": [2.81, 0.25, -2.61], "Ge34": [-2.8, 0.04, 2.65], "Ge18": [-2.67, -2.8, -0.21], "Ge20": [-2.85, 2.7, 0.04], "Ge24": [2.82, 2.76, -0.12], "Ge5": [-0.13, -2.68, -2.89], "Ge2": [-2.88, -0.19, -2.7], "Ge22": [2.76, -2.87, -0.19], "Ge48": [1.38, 1.41, 4.0]}}, "change of HSE06's formation energy in a cell of twice the area, eV": -0.14, "higher_forms_without_the_electronic_search": {"HSE06": [{"eV_higher": 0.47, "net_spin_moment_mu_B": 2}, {"eV_higher": 0.5, "net_spin_moment_mu_B": 0}], "r²SCAN": [{"eV_higher": 0.4, "net_spin_moment_mu_B": 0}, {"eV_higher": 0.41, "net_spin_moment_mu_B": 2}, {"eV_higher": 0.83, "net_spin_moment_mu_B": 0, "new_bonds_angstrom": {"Ge7–Ge13": 2.81, "Ge16–O174": 1.85}, "broken_bonds_angstrom": {"Ge7–O174": 3.37}}]}}], "charges_tried_and_not_held": {"r²SCAN": {"+2": "a hole lay in the stack's own filled states, wholly or in part", "+1": "a hole lay in the stack's own filled states, wholly or in part"}}, "agreement_of_the_functionals": {"formation_energies_of_one_sign": "5 of 5"}, "run_times": ["r²SCAN relaxation in our DFT code, 44 runs (192 to 193 atoms): 119 to 2,902 s each on 16 vCPUs (AMD EPYC, AMD EPYC 9755, Intel Xeon, Intel Xeon 6975P-C).", "search of the defect's forms with the learned potential PET-MAD, 2 runs (192 atoms): 168 to 192 s each on 16 vCPUs (AMD EPYC).", "r²SCAN single point with a search for lower states in our DFT code, 7 runs (192 to 193 atoms): 159 to 448 s each on 16 vCPUs (AMD EPYC, Intel Xeon).", "r²SCAN rough single points on the proposed forms in our DFT code, 2 runs (192 atoms): 130 to 196 s each on 16 vCPUs (AMD EPYC, Intel Xeon).", "relaxations with a learned potential, and not DFT, 10 runs (192 atoms): 5 to 11 s each on one shared H100.", "HSE06 relaxation in our DFT code, 8 runs (192 to 193 atoms): 317 to 1,379 s each on 32 vCPUs (AMD EPYC, Intel Xeon).", "HSE06 single point with a search for lower states in our DFT code (193 atoms): 48 s on one H200.", "HSE06 single point with a search for lower states in our DFT code, 12 runs (192 atoms): 714 to 2,511 s each on 32 vCPUs (AMD EPYC, Intel Xeon).", "HSE06 single point with a search for lower states in our DFT code, 3 runs (192 atoms): 42 to 107 s each on one H100.", "HSE06 relaxation in our DFT code, 6 runs (192 to 385 atoms): 18 to 104 s each on one H100.", "HISS single point with a search for lower states in our DFT code, 4 runs (192 atoms): 897 to 1,226 s each on 32 vCPUs (AMD EPYC).", "HISS single point with a search for lower states in our DFT code (193 atoms): 60 s on one H200.", "HISS single point with a search for lower states in our DFT code (192 atoms): 56 s on one H100.", "TASK single point with a search for lower states in our DFT code, 5 runs (192 to 193 atoms): 150 to 579 s each on 16 vCPUs (AMD EPYC, Intel Xeon).", "TASK single point with a search for lower states in our DFT code (192 atoms): 13 s on one H100.", "r²SCAN relaxation in our DFT code (193 atoms): 12 s on one H100.", "HSE06 relaxation in our DFT code (386 atoms): 55 s on one H200."]}